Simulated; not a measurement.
{"formula": "CsAg5Te3", "space_group": "P4_2/mnm", "property": "relaxed structure and ground state", "method": {"name": "HSEsol", "program": "dft", "in_general": "The crystal is relaxed with density functional theory in a plane-wave PAW code, using HSEsol, a hybrid of PBEsol with a quarter of exact exchange at short range, with spin. DFT starts from a learned potential's guess (PET-MAD or PET-OMat) where that lies near the starting structure, and from the starting structure too where the guess goes far. A few collinear magnetic orders are tried wherever a moment survives, and the relaxation keeps the starting symmetry unless such an order lowers it. All this is at 0 K, for perfectly ordered crystals, without zero-point energy, spin–orbit coupling, a Hubbard U or long-range dispersion forces. Here r²SCAN relaxes each crystal first and searches its magnetic orders. HSEsol then relaxes it again on a coarser k-mesh, and its energy is corrected to the usual mesh by the change that r²SCAN shows between the two. In HSE06, where we tested it, that leaves an error of about 2 meV per atom in an insulator, and up to 20 in a metal. Where both functionals give a crystal no moments and a gap of over 0.15 eV, and r²SCAN shows that the coarser mesh displaces its structure, that is corrected in the same way.", "caveats": ["Spin–orbit coupling, which is left out, may narrow or close this gap. In our tests on 257 tellurides, pooled over methods from PBE and r²SCAN to hybrids and G₀W₀, it took 0.2 eV off the gap in the median, and up to 0.6.", "HSEsol keeps HSE06's screening length, which HSE06's authors chose partly by its agreement with 13 solids' measured band gaps, and this crystal may have been among them."]}, "structure": {"cell": {"a": 14.568, "c": 4.538}, "sites": [["Cs", "4f", 0.1117, 0.1117, 0], ["Ag", "4g", 0.1792, 0.8208, 0], ["Ag", "8i", 0.0166, 0.3956, 0], ["Ag", "8i", 0.2121, 0.417, 0], ["Te", "4f", 0.3995, 0.3995, 0], ["Te", "8i", 0.1732, 0.6159, 0]], "relaxed_in": "HSEsol", "starting_structure": "a measured one from the Crystallography Open Database", "before_relaxation": {"space_group": "P4_2/mnm", "cell": {"a": 14.672, "c": 4.601}, "sites": [["Cs", "4f", 0.1133, 0.1133, 0], ["Ag", "4g", 0.1762, 0.8238, 0], ["Ag", "8i", 0.0177, 0.3955, 0], ["Ag", "8i", 0.2142, 0.4184, 0], ["Te", "4f", 0.4003, 0.4003, 0], ["Te", "8i", 0.1721, 0.6154, 0]]}}, "values": {"volume_Å3_per_atom": 26.75, "density_g_per_cm3": 7.28, "formation_energy_eV_per_atom": -0.391, "band_gap_eV": 0.53, "least_direct_gap_eV": 0.53, "magnetic_order": "none"}, "measured": ["Measured at an unlisted temperature: a = 14.672 Å and c = 4.601 Å (Li et al., Journal of Alloys and Compounds, 1995; COD 1509919). The relaxed volume is 2.8% smaller. In the measured cell, the relaxed fractional coordinates put every atom within 0.07 Å of its measured place."], "notes_on_the_results": {"notes": ["Relaxed CsAg₅Te₃: space group P4_2/mnm, 36 atoms in the primitive cell, 26.75 Å³ per atom, 7.28 g/cm³", "Neighbours: Cs has 8 Te (4 at 3.84 and 4 at 3.87 Å) [CsTe₈ cube]. Ag1 has 4 Te (2 at 2.79 and 2 at 2.99 Å) and 4 Ag at 3.10 Å [AgTe₄ tetrahedron, angles 93 to 114°]. Ag2 has 3 Te (1 at 2.77 and 2 at 2.87 Å) and 8 Ag at 2.87 to 3.15 Å. Ag3 has 4 Te (1 at 2.74, 1 at 2.95 and 2 at 2.97 Å) and 5 Ag (1 at 2.87, 2 at 3.10 and 2 at 3.12 Å) [AgTe₄ tetrahedron, angles 100 to 115°]. Te1 has 4 Ag (2 at 2.74 and 2 at 2.79 Å) and 4 Cs at 3.84 Å [TeAg₄Cs₄ square antiprism]. Te2 has 7 Ag at 2.77 to 2.99 Å and 2 Cs at 3.87 Å.", "Formation energy: −0.391 eV per atom, from bcc Cs (space group Im-3m), fcc Ag (space group Fm-3m) and trigonal Te (space group P3_121).", "Magnetism: no moments. No lower state with moments came from a search in r²SCAN, or from a start with high spins in HSEsol.", "r²SCAN had relaxed the crystal to 27.97 Å³ per atom.", "Band gap (HSEsol): 0.53 eV, direct, at Γ. Spin–orbit coupling, which is left out, may narrow or close this gap. In our tests on 257 tellurides, pooled over methods from PBE and r²SCAN to hybrids and G₀W₀, it took 0.2 eV off the gap in the median, and up to 0.6. On this structure r²SCAN's gap is 0.27 eV, and direct."]}, "run_times": {"this_calculation": ["The learned potential PET-MAD, first guess at the structure, which DFT may not use (36 atoms): 12 s on 4 vCPUs (AMD EPYC).", "r²SCAN single point, 5 runs (36 atoms): from 11 s (3 k-points) to 56 s (12 k-points, spin-polarised) on 4 vCPUs (AMD EPYC), summing to 2.4 min.", "r²SCAN single point, 4 runs (36 atoms): from 20 s (40 k-points) to 39 s (48 k-points) on 16 vCPUs, summing to 1.9 min.", "r²SCAN relaxation, 2 runs (36 atoms, 5 steps): 51 s (20 k-points) and 54 s (48 k-points) on 16 vCPUs.", "r²SCAN relaxation (36 atoms, 3 k-points, 5 steps): 27 s on 4 vCPUs (AMD EPYC).", "HSEsol single point, 3 runs (36 atoms, 3 k-points): 3.1 to 7.3 min each on 16 vCPUs (AMD EPYC), summing to 14 min.", "HSEsol single point, 4 runs (36 atoms): from 2.0 min (6 k-points) to 4.4 min (3 k-points, spin-polarised) on 32 vCPUs (AMD EPYC), summing to 13 min.", "PBEsol+U single point (36 atoms, 4 k-points, spin-polarised): 24 s on 4 vCPUs (AMD EPYC).", "HSEsol relaxation (36 atoms, 3 k-points, 6 steps): 18 min on 16 vCPUs (Intel Xeon).", "r²SCAN single point with band energies, 2 runs (36 atoms, 32 k-points): 30 s (bands at 3 k-points) and 59 s (bands at 33 k-points) on 16 vCPUs (Intel Xeon).", "HSEsol single point with band energies (36 atoms, 6 k-points, bands at 3 k-points): 4.0 min on 32 vCPUs (AMD EPYC).", "Together these used 19 vCPU-hours."]}}